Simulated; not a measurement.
{"formula": "Ni3Sb", "space_group": "Pmmn", "property": "orbital make-up of the electronic states", "method": {"name": "r²SCAN, with Löwdin's projections of the states", "program": "our DFT code", "known_error": "In our tests on 61 crystals, our DFT code and VASP agreed within 0.05 eV on a centre and 1 point on a share nine times in ten, but another choice of orbitals often changes a share by 10 to 60% of itself, and typically moves a centre by 0.1 eV, or by 0.3 for an early metal's d and 0.7 for a metal's p."}, "notes": ["Our DFT code projects the states on free atoms' orbitals, made orthogonal by Löwdin's method, and our own script averages over energy, so counts and shares are approximate.", "A shell's centre is the mean energy of the middle 80% of its filled states, over all its element's atoms, and its marks are the means around their 10% and 90% points. Its count includes its share of the bonds, so a formally empty shell has one too.", "Energies are from the Fermi level, and states are counted down to −12 eV, or −17 for Sb 5s and Sb 5p. A shell may have gaps between its marks, so its centre is a mean and needn't be a level. Weight in a distant band can pull a mark far out, and the centre too.", "Densities of states are of both spins, and are converged to about 5%, except beside narrow peaks and in dips. Those at the Fermi level are averaged over about 0.1 eV, so beside a steep edge they take in its tail.", "The rest of the states lies in shells that aren't named, such as most elements' outer s, or in no orbital, as between the atoms. Most metals' empty p shells aren't projected on, so their neighbours' counts and shares take in part of that weight.", "These states are calculated without spin–orbit coupling, which would split Sb 5p.", "The remaining notes are on the crystal's structure and ground state.", "A real form can lie above another if it is made at high pressure or temperature. DFT can also misrank two forms, as r²SCAN puts rutile above anatase, and hcp Co above bcc."], "caution": "The crystal's structure or ground state is in some doubt; see the notes after the results.", "values": {"filled_shells": {"Ni 3d": {"electrons_per_atom": 9.0, "centre_eV": -1.91, "lower_mark_eV": -3.8, "upper_mark_eV": -0.6}, "Sb 5s": {"electrons_per_atom": 1.6, "centre_eV": -11.2, "lower_mark_eV": -12.6, "upper_mark_eV": -6.3}, "Sb 5p": {"electrons_per_atom": 3.7, "centre_eV": -5.33, "lower_mark_eV": -7.4, "upper_mark_eV": -2.3}}, "states_at_the_fermi_level_per_eV_per_atom": 0.7, "mean_states_per_eV_per_atom_in_ranges_from_the_fermi_level": {"−1.5 to 0 eV": 1.92, "−0.3 to 0 eV": 0.73, "0 to 0.3 eV": 0.63, "0 to 1.5 eV": 0.43}, "shares_at_the_fermi_level_percent": {"Ni 3d": 79, "Sb 5p": 12, "Sb 5s": 2, "the rest": 7}, "states_at_the_fermi_level_per_eV_per_atom_of_its_element": {"Ni 3d": 0.74, "Sb 5s": 0.06, "Sb 5p": 0.33}}, "structure": {"origin_choice": 2, "cell": {"a": 4.244, "b": 5.274, "c": 4.479}, "sites": [["Ni", "2a", 0.25, 0.25, 0.1844], ["Ni", "4e", 0.25, 0.0005, 0.6727], ["Sb", "2b", 0.25, 0.75, 0.1787]], "relaxed_in": "r²SCAN", "starting_structure": "a measured one from the Crystallography Open Database"}, "ground_state": {"method": "r²SCAN", "program": "our DFT code", "energy_above_hull_meV_per_atom": 27, "magnetic_order": "none"}, "notes_on_the_results": {"notes": ["Within 1.5 eV of the Fermi level the density of states, per eV and atom and averaged over about 0.1 eV, is highest (3.35) at −1.10 eV. It stays above half of that from −2.48 to −0.88 eV. Within 1.5 eV of the Fermi level it is lowest (0.26) at the upper end of that range.", "The remaining notes are on the crystal's structure and ground state.", "Another structure of this formula, one built by analogy with a form of Pt₃Sb, in space group I4/mmm, lies 7 meV per atom below the crystal."]}, "run_times": {"this_property": ["Our DFT code, r²SCAN single point with density of states (8 atoms, 504 k-points, 3,120-point k-mesh for the density of states): 20 s on 16 vCPUs (AMD EPYC)."]}}